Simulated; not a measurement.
{"formula": "Ag2CuGaS4", "space_group": "I-4", "property": "electric field gradients and quadrupole couplings", "method": {"name": "r²SCAN", "program": "dft", "known_error": "In our tests on 74 crystals, none a known magnet or with a U, 83 quadrupole couplings lay typically 10% from the measured ones, but small ones can be far off, and in four salts with nearly degenerate d orbitals Fe's Mössbauer splittings were mostly 1.6 to 3 times too large."}, "notes": ["The gradients are for atoms at rest. Vzz is the tensor's principal value of largest size. A coupling is the size of eQVzz/h, for the isotope's tabulated quadrupole moment Q (Stone, IAEA, INDC(NDS)-0833, 2021). A site's number counts its element's sites in the structure's order."], "caution": "Some of these results are doubtful; see the notes after them.", "values": {"sites": {"Ag1": {"Vzz_1e21_V_per_m2": 1.98, "asymmetry": 0.0}, "Ag2": {"Vzz_1e21_V_per_m2": 2.32, "asymmetry": 0.0}, "Cu": {"Vzz_1e21_V_per_m2": 0.07, "asymmetry": 0.0, "Vzz_axis": "along c", "isotope": "63Cu", "quadrupole_coupling_size_MHz": 0.396, "highest_NQR_line_MHz": 0.198}, "Ga": {"Vzz_1e21_V_per_m2": -0.29, "asymmetry": 0.0, "isotope": "69Ga", "quadrupole_coupling_size_MHz": 1.2, "highest_NQR_line_MHz": 0.599}, "S": {"Vzz_1e21_V_per_m2": 4.27, "asymmetry": 0.22, "isotope": "33S", "quadrupole_coupling_size_MHz": 7.16, "highest_NQR_line_MHz": 3.61}}}, "structure": {"cell": {"a": 5.596, "c": 10.53}, "sites": [["Ag", "2a", 0, 0, 0], ["Ag", "2c", 0, 0.5, 0.25], ["Cu", "2b", 0, 0, 0.5], ["Ga", "2d", 0, 0.5, 0.75], ["S", "8g", 0.2158, 0.248, 0.624]], "relaxed_in": "r²SCAN", "starting_structure": "a calculated one from the Alexandria database"}, "ground_state": {"method": "r²SCAN", "program": "dft", "energy_above_hull_meV_per_atom": 71, "magnetic_order": "ferromagnetic", "kind_of_order_is_decided_in_this_method": false}, "notes_on_the_results": {"notes": ["The run for the nuclei lost most of the crystal's weak moments, so its values aren't those of the magnetic state.", "By Löwdin's projections, Cu's d orbitals hold 9.59 electrons, and dxy + dx²−y² − (dxz + dyz)/2 − dz² is +0.02, with z along the axis of Vzz. These counts move charge from anions to cations, so they compare only between sites with like neighbours, and to about 0.03 electron. A positive imbalance makes Vzz more positive, but uneven p orbitals, which aren't counted, often outweigh it.", "At Ag1, Ag2, Ga and S, a coarser mesh of k-points may change the gradient by up to a quarter, or by 0.04 × 10²¹ V/m² where it is small.", "The remaining notes are on the crystal's structure and ground state.", "The magnetic order is undecided, since the lowest states are too close to rank with confidence. DFT often gives a metal weak moments that the real one lacks, so this one's may not be real."]}, "run_times": {"this_property": ["r²SCAN single point with electric field gradients, 2 runs (8 atoms, spin-polarised): 1.7 min (1,152 k-points) and 4.0 min (15×15×15 k-mesh) on 16 vCPUs (AMD EPYC).", "r²SCAN single point (8 atoms, 600 k-points, spin-polarised): 50 s on 16 vCPUs (AMD EPYC).", "Together these used 1.8 vCPU-hours."]}}